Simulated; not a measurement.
{"molecule": "W(C2Me2)(CO)5", "what": "The cross section and rate for the ionisation of (2-butyne)pentacarbonyltungsten by electrons, with its polarisability, in the gas", "formula": "C9H6O5W", "ligands": {"C2Me2": "2-butyne", "CO": "carbonyl"}, "about": "Each species is calculated as one molecule in vacuum, in its lowest form found. Molecules are chosen to fill series, and some have never been made.", "series": ["The ions of W(CO)5L (L neutral), in the gas"], "method": {"structure": "The lowest form found of the neutral, a singlet, from starts that the learned potential OrbMol-v2 proposed. It was relaxed in ωB97X-D3(BJ), in PySCF.", "cross_section": "The binary-encounter-Bethe (BEB) model of Kim and Rudd (Phys. Rev. A 50, 3954), a formula with no fitted constant, on the binding and kinetic energies of Hartree–Fock orbitals from PySCF 2.15.1. Those are in def2-TZVP. The level with the largest share (99%) of the orbital that ωB97X-D3(BJ)'s ion lacks is moved to ωB97M-V's vertical ionisation energy, as is any that lies above that, and the others keep Hartree–Fock's energies, which are often too deep. The rates depend strongly on those levels, so they're rougher than the peak. It's the total over all the ions that a collision gives, but leaves out excitation followed by autoionisation. Orbitals of like energies are listed together. Atoms beyond Ne have that basis uncontracted, and SBKJC core potentials, after Huo and Kim (Chem. Phys. Lett. 319, 576). Ionisation from those cores is left out.", "on_G₀W₀'s_levels": "The same sum, on ωB97X-D3(BJ)'s orbitals in that basis, with their binding energies from PySCF's G₀W₀ (density-fitted, by analytic continuation), and with no level moved. Each estimates a band of the photoelectron spectrum, without spin–orbit coupling, though beyond about 20 eV a real band often breaks up into satellites. Levels that DFT puts deeper than 40 eV only keep DFT's energies, and are marked so. A level's make-up is Löwdin's, in the free atoms' orbitals.", "dipole_and_polarisability": "ωB97M-V without its VV10 term, in PySCF, with all electrons in x2c-TZVPPall and diffuse functions. The polarisability is the electronic part alone, from the dipole in small static fields."}, "checks_against_measurements": ["On 1 measured peak cross section of a transition metal's compound, BEB on Hartree–Fock's levels is off by 0.30 Å² (2.0%), but that is too few to judge. BEB on G₀W₀'s levels is off by 9.7%.", "The rates, and the cross sections away from the peak, aren't checked.", "On 23 measured first photoelectron bands of transition metals' compounds (mostly closed shells), G₀W₀ is off by a mean of 0.25 eV (2.6%) and at most 0.7 eV, which passes the limit of 5% that was set beforehand. Their deeper levels aren't checked.", "On 16 measured polarisabilities (of hydrides, halides, three metallocenes and OsO4), ωB97M-V is off by a mean of 0.31 Å³ (3.6%), which passes the limit of 6% that was set beforehand, as do its trends. It had no case like this one, so this counts as unchecked."], "vertical_ionisation_energy_eV": {"ωB97M-V": 7.15, "PBE0-D3(BJ)": 7.37, "r²SCAN-D4": 7.39, "B2GP-PLYP-D3(BJ)": 7.43}, "Hartree–Fock_orbitals_[binding_eV,kinetic_eV,electrons]": [[7.6, 40.1, 2, "moved to the ionisation energy"], [8.5, 38.7, 4], [11.2, 31.9, 2], [11.6, 34.6, 2], [15.7, 39.8, 2], [16.1, 26.5, 2], [16.1, 45.6, 4], [16.3, 40.3, 2], [16.6, 36.1, 4], [17.0, 52.5, 6], [17.1, 41.6, 2], [17.5, 50.4, 8], [17.8, 48.1, 8], [18.6, 37.0, 2], [19.3, 51.6, 2], [21.6, 69.2, 4], [21.9, 69.3, 4], [22.7, 56.2, 2], [25.6, 40.1, 2], [27.7, 36.2, 2], [29.9, 42.1, 2], [40.9, 77.4, 10], [52.7, 48.8, 6], [92.6, 36.3, 2], [308.2, 436.1, 18], [561.9, 794.4, 10]], "BEB_cross_section_Å²": {"8 eV": 0.212, "10 eV": 1.24, "12 eV": 2.47, "15 eV": 4.41, "20 eV": 8.62, "30 eV": 17.0, "50 eV": 24.7, "70 eV": 26.9, "100 eV": 26.9, "200 eV": 22.3, "500 eV": 13.6, "1000 eV": 8.36}, "its_peak": {"eV": 84, "Å²": 27.2}, "BEB_rate_coefficient_for_Maxwellian_electrons_m³_per_s": {"kT = 2 eV": {"value": 1.4e-15, "with_the_methods'_highest_and_lowest_ionisation_energies": [1.2e-15, 1.4e-15]}, "kT = 3 eV": {"value": 7.5e-15, "with_the_methods'_highest_and_lowest_ionisation_energies": [7e-15, 7.5e-15]}, "kT = 5 eV": {"value": 3.8e-14, "with_the_methods'_highest_and_lowest_ionisation_energies": [3.6e-14, 3.8e-14]}, "kT = 10 eV": {"value": 1.8e-13, "with_the_methods'_highest_and_lowest_ionisation_energies": [1.8e-13, 1.8e-13]}}, "on_G₀W₀'s_levels": {"G₀W₀_levels_[binding_eV,kinetic_eV,electrons,make-up]": [[7.1, 43.3, 2, "51% W 5d, 28% C 2p"], [8.0, 41.9, 4, "58% W 5d, 21% O 2p"], [10.4, 34.0, 2, "69% C 2p"], [10.6, 36.2, 2, "74% C 2p"], [13.8, 49.6, 4, "34% C 2s, 31% C 2p"], [14.3, 47.8, 2, "36% C 2p, 26% O 2p"], [14.8, 37.7, 4, "56% C 2p"], [14.9, 27.1, 2, "61% C 2p, 34% H 1s"], [15.1, 39.7, 4, "52% C 2p, 21% O 2p"], [15.1, 49.7, 6, "46% O 2p, 32% C 2p"], [15.5, 54.1, 6, "67% O 2p, 29% C 2p"], [15.8, 48.5, 10, "55% O 2p, 36% C 2p"], [16.5, 54.5, 2, "47% O 2p, 24% C 2p"], [16.6, 37.9, 2, "56% C 2p"], [18.2, 67.8, 2, "49% O 2p, 21% C 2s"], [18.6, 69.4, 6, "53% O 2p, 20% O 2s"], [19.1, 52.9, 2, "30% C 2s, 24% O 2p"], [22.2, 41.4, 2, "38% C 2p, 38% C 2s"], [24.0, 37.1, 2, "53% C 2s, 26% H 1s"], [25.3, 42.4, 2, "75% C 2s"], [33.7, 78.2, 2, "58% O 2s"], [34.5, 78.7, 8, "57% O 2s"], [47.6, 49.1, 6, "96% W 5p", "DFT's"], [83.1, 37.0, 2, "93% W 5s", "DFT's"], [281.8, 435.4, 18, "99% C 1s", "DFT's"], [525.2, 793.7, 10, "100% O 1s", "DFT's"]], "BEB_cross_section_Å²": {"8 eV": 0.209, "10 eV": 1.43, "12 eV": 2.9, "15 eV": 5.09, "20 eV": 11.4, "30 eV": 21.2, "50 eV": 29.6, "70 eV": 31.8, "100 eV": 31.5, "200 eV": 25.8, "500 eV": 15.5, "1000 eV": 9.52}, "its_peak": {"eV": 80, "Å²": 32.0}, "BEB_rate_coefficient_for_Maxwellian_electrons_m³_per_s": {"kT = 2 eV": 1.6e-15, "kT = 3 eV": 9.1e-15, "kT = 5 eV": 4.7e-14, "kT = 10 eV": 2.2e-13}, "agreement": "Its first level, at 7.14 eV, is within 1% of ωB97M-V's vertical ionisation energy without its spin–orbit shift. Its peak is 18% above that on Hartree–Fock's levels, and its rate at kT = 3 eV is 22% above theirs."}, "in_ωB97M-V": {"dipole_moment_D": 3.68, "mean_polarisability_Å³": 26.3}, "atoms_in_ωB97X-D3(BJ)_Å": "W 0.000 0.000 0.000; C -1.200 2.826 -1.670; C -0.720 2.188 -0.423; C -0.421 2.163 0.792; C -0.264 2.749 2.143; H -2.096 2.316 -2.056; H -0.431 2.786 -2.457; H -1.453 3.881 -1.481; H -0.566 3.808 2.133; H -0.884 2.216 2.880; H 0.781 2.687 2.482; C -0.449 -0.118 -2.006; O -0.695 -0.193 -3.120; C -1.962 -0.446 0.473; O -3.049 -0.682 0.735; C 1.910 0.645 -0.456; O 2.962 1.011 -0.708; C 0.509 -1.949 -0.162; O 0.798 -3.058 -0.252; C 0.530 -0.198 1.980; O 0.827 -0.318 3.078", "run_times": ["ωB97X-D3(BJ) relaxations of a neutral species, with its vibrations, and its single points in four functionals and with spin–orbit coupling, and its ions at that structure, its Hartree–Fock orbitals and its dipole in small fields, in PySCF (21 atoms): 3,569 s on 16 vCPUs (Intel Xeon).", "ωB97X-D3(BJ) single points of a neutral and its cation, with the neutral's Hartree–Fock orbitals and G0W0 levels, in PySCF (21 atoms): 804 s on 32 vCPUs (AMD EPYC)."]}